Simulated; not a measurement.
{"formula": "(H3O)HSO4", "space_group": "P2_1/c", "property": "band gap under pressure", "method": {"name": "r²SCAN+rVV10, from cells of slightly less and more volume with the shape and atoms relaxed, at 0 K", "program": "dft", "known_error": "In our tests of r²SCAN on nine mostly stiff crystals without moments, the gap's dE/d ln V was on average 1.0 eV from the measured one and its dE/dP 7 meV per GPa, though a soft crystal's error per GPa can be many times that."}, "notes": ["Its molecules, chains or layers are only weakly bound to one another, so the modulus, and any slope per GPa, is rough.", "The remaining notes are on the crystal's structure and ground state.", "In a crystal of molecules, the gap in r²SCAN+rVV10 was typically 35 to 45% narrower than by G₀W₀ in our tests."], "values": {"gap_slope_with_pressure_meV_per_GPa": 100, "gap_slope_with_log_volume_eV": -2.05, "least_direct_gap_slope_with_log_volume_eV": -2.05, "hydrostatic_bulk_modulus_GPa": 20.5}, "structure": {"cell": {"a": 6.944, "b": 6.917, "c": 8.005, "beta": 106.19}, "sites": [["H", "4e", 0.0932, 0.1834, 0.104], ["H", "4e", 0.2313, 0.6656, 0.795], ["H", "4e", 0.2769, 0.6163, 0.2252], ["H", "4e", 0.4073, 0.6933, 0.4177], ["S", "4e", 0.2494, 0.1557, 0.4569], ["O", "4e", 0.0559, 0.2408, 0.4926], ["O", "4e", 0.1713, 0.0638, 0.2852], ["O", "4e", 0.2701, 0.6973, 0.328], ["O", "4e", 0.3385, 0.0145, 0.5904], ["O", "4e", 0.3841, 0.1834, 0.9545]], "relaxed_in": "r²SCAN+rVV10", "starting_structure": "a measured one from the Crystallography Open Database"}, "ground_state": {"method": "r²SCAN+rVV10", "program": "dft", "energy_above_hull_meV_per_atom": 0, "band_gap_eV": 6.54, "magnetic_order": "none"}, "notes_on_the_results": {"notes": ["With 2% less and more volume (steps of 0.02 in ln V), and the shape and atoms relaxed, the pressure changes by +0.43 and −0.38 GPa, which is a bulk modulus of 20.5 GPa. Each 1% of volume changes a by 0.72%, b by 0.21% and c by 0.26%, and the angles too.", "The r²SCAN+rVV10 gap changes by +42 meV when squeezed and by −40 meV when stretched, so dE/d ln V is −2.05 eV and dE/dP is 100.3 meV per GPa.", "The gap stays direct, so the least direct gap has nearly the same slope."]}, "run_times": {"this_property": ["r²SCAN+rVV10 relaxation in a fixed cell, 9 runs (40 atoms, 120 k-points): from 13 s (1 step) to 78 s (5 steps) on 16 vCPUs, summing to 5.4 min.", "r²SCAN+rVV10 single point with band energies, 3 runs (40 atoms, 24 k-points, bands at 49 k-points): 11 to 14 s each on 16 vCPUs (Intel Xeon), summing to 38 s.", "Together these used 96 vCPU-minutes."]}}